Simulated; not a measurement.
{"formula": "KAgSe", "space_group": "P4/nmm", "property": "dielectric response", "method": {"name": "r²SCAN perturbation theory for the field, and r²SCAN+rVV10 finite displacements for the vibrations, at 0 K", "program": "dft", "known_error": "In our tests against measurements, in r²SCAN, electronic permittivities over 5, in transition metals' compounds, were typically 16% too high (12 crystals), and static ones under 20 in those compounds were 13% off (10, mostly measured at room temperature)."}, "notes": ["In our tests on crystals that have gaps under 1.5 eV and no Pb or Bi, the electronic permittivity was up to 40% off.", "The indices and the reflectance, at normal incidence, hold well below the gap and above the vibrations, and the polarisability is by Clausius and Mossotti's relation. A single permittivity is a mean over directions, and the single index and the reflectance follow from the mean electronic permittivity. The principal indices are listed lowest first, and the birefringence is their spread.", "Tensors have x along a and y in the plane of a and b, and a Born tensor is that of the atom at its site's listed position, with a row for each direction of the field.", "The listed frequencies are harmonic, at Γ and transverse, with each degenerate set given once. Stability away from Γ wasn't calculated.", "The remaining notes are on the crystal's structure and ground state.", "A real form can lie above another if it is made at high pressure or temperature. DFT can also misrank two forms, as r²SCAN puts rutile above anatase, and hcp Co above bcc.", "r²SCAN+rVV10 puts Cu's and Ag's filled d levels too high, so such a compound's gap is typically 0.6 to 1.1 eV too narrow, and can close."], "caution": "Some of these results are doubtful; see the notes after them.", "structure": {"origin_choice": 2, "cell": {"a": 4.463, "c": 7.643}, "sites": [["K", "2c", 0.25, 0.25, 0.34], ["Ag", "2a", 0.75, 0.25, 0], ["Se", "2c", 0.25, 0.25, 0.7808]], "relaxed_in": "r²SCAN+rVV10", "starting_structure": "a measured one from the Crystallography Open Database"}, "values": {"static_permittivity": 12.1, "electronic_permittivity": 5.51, "ionic_permittivity": 6.61, "refractive_index": 2.35, "principal_refractive_indices": [2.178, 2.429, 2.429], "birefringence": 0.252, "reflectance_below_the_gap": 0.162, "electronic_polarisability_Å3_per_formula_unit": 10.9, "static_permittivity_tensor": [[13.6, 0, 0], [0, 13.6, 0], [0, 0, 9.1]], "electronic_permittivity_tensor": [[5.9, 0, 0], [0, 5.9, 0], [0, 0, 4.74]], "born_charges_e": [{"site": "K", "mean": 1.11, "tensor": [[1.02, 0, 0], [0, 1.02, 0], [0, 0, 1.28]]}, {"site": "Ag", "mean": 1.16, "tensor": [[1.39, 0, 0], [0, 1.39, 0], [0, 0, 0.69]]}, {"site": "Se", "mean": -2.27, "tensor": [[-2.41, 0, 0], [0, -2.41, 0], [0, 0, -1.97]]}], "infrared_active_frequencies_cm-1": [66, 117, 132, 137], "permittivity_that_each_adds": [3.19, 1.25, 0.2, 1.97], "other_optical_frequencies_cm-1": [45, 74, 95, 136, 144, 154], "highest_polar_longitudinal_frequency_cm-1": 172}, "ground_state": {"method": "r²SCAN+rVV10", "program": "dft", "energy_above_hull_meV_per_atom": 8, "magnetic_order": "none"}, "notes_on_the_results": {"notes": ["The least direct gap is only 0.91 eV in r²SCAN+rVV10, whose gaps are usually too narrow, so the electronic permittivity and the figures that grow with it may be too large. In our tests r²SCAN's ε∞ was 7% above measurement in GaAs, but 29% in Cu₂O, whose band edge has d states.", "Of the 6.61 that the ions add to the mean permittivity, 3.19 comes from the vibration at 66 cm⁻¹ (kinetic energy 52% Ag, 31% Se and 17% K), 1.97 from that at 137 cm⁻¹ (66% K and 34% Se) and 1.25 from that at 117 cm⁻¹ (65% Se, 23% Ag and 12% K). The polar vibrations' mean frequency, weighted by what each adds and taken over inverse squares, is 84 cm⁻¹.", "The lowest optical vibration's kinetic energy is 72% Ag and 26% Se, and the highest one's 50% K and 42% Se.", "The structure's symmetry forbids piezoelectricity.", "The remaining notes are on the crystal's structure and ground state.", "The crystal lies 8 meV per atom above another structure of this formula, one built by analogy with a form of KCuSe, in space group P6_3/mmc."]}, "run_times": {"this_property": ["r²SCAN+rVV10 finite-difference Γ-point phonons with their ground state (6 atoms, 150 k-points): 1.7 min on 4 vCPUs (Intel Xeon Platinum 8488C).", "r²SCAN DFPT permittivity and Born charges with their ground state (6 atoms, 150 k-points, 600-point k-mesh for the density and further k-points of its own for the field's response): 2.9 min on 4 vCPUs (Intel Xeon Platinum 8259CL).", "Together these used 18 vCPU-minutes."]}}